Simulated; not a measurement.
{"formula": "NiTa2O6", "space_group": "P4_2/mnm", "property": "relaxed structure and ground state", "method": {"name": "LDA", "program": "dft", "in_general": "The crystal is relaxed with density functional theory in a plane-wave PAW code, using LDA, the local density approximation, with spin. DFT starts from a learned potential's guess (PET-MAD or PET-OMat) where that lies near the starting structure, and from the starting structure too where the guess goes far. A few collinear magnetic orders are tried wherever a moment survives, and the relaxation keeps the starting symmetry unless such an order lowers it. All this is at 0 K, for perfectly ordered crystals, without zero-point energy, spin–orbit coupling, a Hubbard U or long-range dispersion forces.", "caveats": ["Its PAW files were made for PBE, and in tests two programs' LDA formation energies typically differed by 0.01 eV per atom, and by 0.02 in oxides."]}, "structure": {"cell": {"a": 4.678, "c": 8.921}, "sites": [["Ni", "2a", 0, 0, 0], ["Ta", "4e", 0, 0, 0.3309], ["O", "4f", 0.3056, 0.3056, 0], ["O", "8j", 0.2981, 0.2981, 0.3296]], "relaxed_in": "LDA", "starting_structure": "a measured one from the Crystallography Open Database", "before_relaxation": {"space_group": "P4_2/mnm", "cell": {"a": 4.722, "c": 9.15}, "sites": [["Ni", "2a", 0, 0, 0], ["Ta", "4e", 0, 0, 0.3316], ["O", "4f", 0.307, 0.307, 0], ["O", "8j", 0.297, 0.297, 0.327]]}}, "values": {"volume_Å3_per_atom": 10.85, "density_g_per_cm3": 8.79, "formation_energy_eV_per_atom": -2.642, "band_gap_eV": 0.98, "least_direct_gap_eV": 1.02, "magnetic_order": "antiferromagnetic", "net_spin_moment_μB_per_formula_unit": 0.0, "largest_atomic_spin_moment_μB": 1.45}, "measured": ["Measured at an unlisted temperature: a = 4.722 Å and c = 9.150 Å (Müller-Buschbaum and Wichmann, Zeitschrift für anorganische und allgemeine Chemie, 1986; COD 2002356). The relaxed volume is 4.3% smaller. In the measured cell, the relaxed fractional coordinates put every atom within 0.03 Å of its measured place."], "notes_on_the_results": {"notes": ["Relaxed NiTa₂O₆: space group P4_2/mnm, 18 atoms in the primitive cell, 10.85 Å³ per atom, 8.79 g/cm³", "Neighbours: Ni has 6 O at 2.02 Å [NiO₆ octahedron, angles 83 to 97°]. Ta has 6 O (2 at 1.96, 2 at 1.97 and 2 at 1.98 Å) [TaO₆ octahedron, angles 81 to 97°]. O1 has 2 Ta at 1.98 Å and 1 Ni at 2.02 Å. O2 has 2 Ta at 1.96 and 1.97 Å and 1 Ni at 2.02 Å. The shortest Ni–Ta distance is 2.95 Å and Ta–Ta 3.02 Å.", "Formation energy: −2.642 eV per atom, from ferromagnetic fcc Ni (space group Fm-3m), bcc Ta (space group Im-3m) and O₂ molecules.", "Magnetism: antiferromagnetic, with no net moment. Spins are opposed in half of the Ni–Ni pairs at 4.68 Å and in half at 5.55 Å. The spins form (100) layers 2.3 Å apart, two up and two down. The moments within atomic spheres, whose radii are about 0.4 of each atom's shortest bond and so grow with it, are Ni ±1.45, O1 ±0.04, O2 ±0.06 μB.", "This is the lowest state found from six collinear starts. On the structure relaxed from parallel spins, rougher runs with fewer k-points give the states these energies in meV per Ni, by the share of Ni–Ni pairs that are opposed: this order (half at 4.68 Å and half at 5.55 Å), −30; none at 4.68 Å and all at 5.55 Å, −3.7; none at 4.68 Å and half at 5.55 Å, −2.0; all at 4.68 Å and half at 5.55 Å, −0.1; parallel, 0. With the full k-points, and relaxed only where that promised a gain, this state lies 30 meV per Ni below parallel spins. Relaxing this order promised next to no gain, so its structure is the one to which the parallel start relaxed. The list leaves out the state without moments, which lies at +564.", "Band gap (LDA): 0.98 eV, indirect. The least direct gap is 1.02 eV. That is in the zone of the magnetic cell, which is twice as large as the crystal's primitive cell and folds its bands."]}, "run_times": {"this_calculation": ["LDA single point, 10 runs: from 6 s (18 atoms, 64 k-points, light settings) to 60 s (36 atoms, 32 k-points, spin-polarised, light settings) on 4 vCPUs (AMD EPYC), summing to 6.0 min.", "LDA single point (36 atoms, 108 k-points, spin-polarised): 21 s on 16 vCPUs (AMD EPYC).", "LDA relaxation (18 atoms, 100 k-points, spin-polarised, 6 steps): 17 s on 16 vCPUs (AMD EPYC).", "LDA single point with band energies, 3 runs (36 atoms, 108 k-points, spin-polarised): from 34 s (bands at 10 k-points) to 3.6 min (bands at 95 k-points) on 16 vCPUs (AMD EPYC), summing to 5.2 min.", "Together these used 1.9 vCPU-hours."]}}